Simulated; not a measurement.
{"formula": "Ti9C2O4", "space_group": "P-3c1", "property": "optical response and colour of a metal", "method": {"name": "r²SCAN", "program": "dft", "known_error": "In our tests on 21 metals, its reflectance near 633 nm missed the measured one by 4 percentage points in the median, but by 19 to 28 in copper, TiN and AuAl₂, and in an earlier test by 38 in VN."}, "notes": ["The spectrum is that of independent particles, without local fields or spin–orbit coupling. The free electrons' damping isn't calculated, but taken as 0.1 eV. The transitions between bands are smeared by 0.1 eV, and their lifetimes, which would smooth peaks and dips, are left out.", "A reflectance is a flat surface's at normal incidence, and the colour is that of its mirror reflection in daylight. They and ε are means over polarisations. The film is free-standing and has that mean ε, and the sunlight is AM1.5G. The sphere is far smaller than the wavelength, and a value for a range is a mean over photon energy. The dip is the lowest clear local minimum from 390 to 750 nm, and its place is only rough.", "The lowest plasmon is taken as the first energy at which ε₁ rises through zero with an ε₂ under 2, or under 5 if that zero is sharp. The strongest peak of energy loss can lie far higher. Over 8 eV ε₁ often grazes zero, so the plasmon can be many eV wide, and another zero could have counted. Its energy hasn't been tested against measurement."], "structure": {"cell": {"a": 5.211, "c": 14.481}, "sites": [["Ti", "6f", 0.3242, 0, 0.25], ["Ti", "12g", 0.0047, 0.338, 0.5841], ["C", "4c", 0, 0, 0.1601], ["O", "4d", "1/3", "2/3", 0.1708], ["O", "4d", "1/3", "2/3", 0.4944]], "relaxed_in": "r²SCAN", "starting_structure": "a calculated one from the Alexandria database"}, "values": {"unscreened_plasma_energy_of_free_electrons_eV": 2.53, "polarisation_of_plasmon_and_onset": "none, as they are those of the mean ε", "lowest_plasmon_eV": 14.14, "interband_onset_eV": null, "reflectance_percent": {"450 nm": 50, "550 nm": 49, "633 nm": 51, "650 nm": 52}, "permittivity_at_633_nm": {"ε1": 1.1, "ε2": 18}, "dip_in_reflectance": {"wavelength_nm": 490, "reflectance_percent": 46}, "interband_ε2": {"0.5 eV": 54, "0.75 eV": 36, "1 eV": 33, "1.25 eV": 31, "1.5 eV": 25, "2 eV": 18, "3 eV": 16, "5 eV": 6.6}, "colour_CIELAB": {"L*": 76, "a*": 2, "b*": 0, "C*": 2}, "sunlight_absorbed_by_an_opaque_piece_percent": 45, "daylight_through_a_10_nm_film_percent": 26, "width_of_hyperbolic_range_eV": 0.0, "absorption_of_a_small_sphere_in_water_um2_per_um3": {"400 to 700 nm": 14, "700 to 1350 nm": 5.1}, "mean_interband_ε2_from_800_to_2500_nm": 34}, "ground_state": {"method": "r²SCAN", "program": "dft", "energy_above_hull_meV_per_atom": 66, "magnetic_order": "none"}, "notes_on_the_results": {"notes": ["The free electrons' plasma energy is 2.53 eV (2.5 across c and 2.6 along c). The mean ε₁ first rises through zero at 0.73 eV, but with an ε₂ of 40 that is too damped to count as a plasmon. The lowest zero that is sharp, or has little loss, is the plasmon at 14.14 eV.", "The mean ε₂ of the transitions between bands is already over 1 at 0.3 eV, the lowest energy that is looked at, so no onset is given. A clear window, in which it stays under 1 just above the plasmon, is looked for only where the plasmon lies under 5 eV.", "At 633 nm, depending on the polarisation, it reflects 49% across c and 54% along c, a contrast of 5 points.", "The absorption of a small sphere of it in water has no strong, clear peak between 0.5 and 5 eV, but rises to 75 μm² per μm³ by 5 eV. The sphere's plasmon needs ε₁ near −3.5 and a small ε₂.", "From 0.48 eV to 1.06 eV, ε₁ is negative for one polarisation and positive for another, and that is the widest of several such stretches. But to count as hyperbolic it has to be larger in size than ε₂ in both, and no such range is 0.05 eV wide. Within that stretch it comes nearest at 0.79 eV, where ε is 9.6 + 34i across c and −11 + 39i along c."]}, "run_times": {"this_property": ["r²SCAN single point with independent-particle optics (30 atoms, 225 k-points, 342 bands, k·p interpolation between the k-points): 1.8 min on 16 vCPUs (AMD EPYC)."]}}